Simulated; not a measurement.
{"formula": "RbMgCoCl5", "space_group": "C2/c", "property": "orbital make-up of the electronic states", "method": {"name": "r²SCAN+U+rVV10 (U = 2.3 eV on Co), with Löwdin's projections of the states", "program": "our DFT code", "known_error": "In our tests on eleven compounds of Cr to Ni, VASP's U, which acts on other orbitals than our DFT code's, gave the d states 1 to 9 points more of the valence edge, in one made the lowest empty state another band's, and moved the d states' centre up by up to 0.4 eV and the anion's p down by up to 0.6 in the five where those were compared, while another choice of orbitals often changes a share by 10 to 60% of itself."}, "notes": ["Our DFT code projects the states on free atoms' orbitals, made orthogonal by Löwdin's method, and our own script averages over energy, so counts and shares are approximate.", "A shell's centre is the mean energy of the middle 80% of its filled states, over all its element's atoms, and its marks are the means around their 10% and 90% points. Its count includes its share of the bonds, so a formally empty shell has one too.", "Energies are from the valence-band top, and states are counted down to −12 eV, or −17 for Rb 4p and Cl 3p. A shell may have gaps between its marks, so its centre is a mean and needn't be a level. Weight in a distant band can pull a mark far out, and the centre too.", "The U lowers the filled states of the shell that it acts on and raises the empty ones, so these figures depend on its size.", "The shares of the highest filled and the lowest empty state are means over any states that are degenerate with them. Those within 0.3 eV can differ, since a flatter band nearby can outweigh that state.", "The rest of the states lies in shells that aren't named, such as most elements' outer s, or in no orbital, as between the atoms. Most metals' empty p shells aren't projected on, so their neighbours' counts and shares take in part of that weight.", "These states are calculated without spin–orbit coupling, which would split Rb 4p.", "The remaining notes are on the crystal's structure and ground state.", "In our tests on five chlorides and bromides, the gap in r²SCAN with a U was up to 1.5 eV too narrow.", "r²SCAN+U+rVV10 can choose the wrong magnetic order, or give one to a crystal that really has none."], "caution": "The crystal's structure or ground state is in some doubt; see the notes after the results.", "structure": {"cell": {"a": 8.58, "b": 11.482, "c": 9.053, "beta": 111.41}, "sites": [["Rb", "4e", 0, 0.3457, 0.25], ["Mg", "4a", 0, 0, 0], ["Co", "4e", 0, 0.6883, 0.25], ["Cl", "4e", 0, 0.0676, 0.25], ["Cl", "8f", 0.1094, 0.2002, 0.6039], ["Cl", "8f", 0.1931, 0.4235, 0.9401]], "relaxed_in": "r²SCAN+U+rVV10 (U = 2.3 eV on Co)", "starting_structure": "a calculated one from the Alexandria database"}, "values": {"filled_shells": {"Rb 4p": {"electrons_per_atom": 6.0, "centre_eV": -8.37, "lower_mark_eV": -8.4, "upper_mark_eV": -8.3}, "Co 3d": {"electrons_per_atom": 7.2, "centre_eV": -2.7, "lower_mark_eV": -4.5, "upper_mark_eV": -0.2}, "Cl 3p": {"electrons_per_atom": 5.7, "centre_eV": -1.57, "lower_mark_eV": -3.4, "upper_mark_eV": -0.4}}, "shares_within_0.3_eV_of_the_valence_band_top_percent": {"Cl 3p": 64, "Co 3d": 35, "the rest": 1}, "shares_within_0.3_eV_of_the_conduction_band_bottom_percent": {"Co 3d": 86, "Cl 3p": 9, "the rest": 5}, "shares_of_the_highest_filled_state_percent": {"Cl 3p": 59, "Co 3d": 40, "the rest": 1}, "shares_of_the_lowest_empty_state_percent": {"Co 3d": 84, "Cl 3p": 8, "the rest": 8}}, "ground_state": {"method": "r²SCAN+U+rVV10", "program": "our DFT code", "energy_above_hull_meV_per_atom": 44, "magnetic_order": "antiferromagnetic"}, "notes_on_the_results": {"notes": ["The highest energy at which Rb 4p holds most of the states is −8.30 eV, and the next band begins 3.70 eV above that.", "The remaining notes are on the crystal's structure and ground state.", "The electrons with a U may settle in several states, and this is the lowest that a search found in this cell."]}, "run_times": {"this_property": ["Our DFT code, r²SCAN+U+rVV10 single point with density of states (32 atoms, 36 k-points, 245-point k-mesh for the density of states, spin-polarised): 5.4 min on 16 vCPUs (Intel Xeon)."]}}